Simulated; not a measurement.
{"formula": "La5O2NS4", "space_group": "C2/m", "property": "dielectric response", "method": {"name": "r²SCAN perturbation theory, at 0 K", "program": "dft", "known_error": "In our tests against measurements, in r²SCAN, electronic permittivities of main-group and closed-shell compounds were typically 4% too high (65 crystals), and static ones under 20 were 4% off (85, mostly measured at room temperature)."}, "notes": ["The indices and the reflectance, at normal incidence, hold well below the gap and above the vibrations, and the polarisability is by Clausius and Mossotti's relation. A single permittivity is a mean over directions, and the single index and the reflectance follow from the mean electronic permittivity. The principal indices are listed lowest first, and the birefringence is their spread.", "Tensors have x along a and y in the plane of a and b, and a Born tensor is that of the atom at its site's listed position, with a row for each direction of the field. An element's sites are numbered in the structure's order.", "The listed frequencies are harmonic, at Γ and transverse, with each degenerate set given once. Stability away from Γ wasn't calculated.", "The remaining notes are on the crystal's structure and ground state.", "The gap in r²SCAN is typically 20 to 30% too narrow, by our tests."], "caution": "Some of these results are doubtful; see the notes after them.", "values": {"static_permittivity": 19.9, "electronic_permittivity": 5.92, "ionic_permittivity": 14.0, "refractive_index": 2.43, "principal_refractive_indices": [2.385, 2.428, 2.483], "birefringence": 0.097, "reflectance_below_the_gap": 0.174, "electronic_polarisability_Å3_per_formula_unit": 39.5, "static_permittivity_tensor": [[18.9, 0, 0.8], [0, 20.2, 0], [0.8, 0, 20.5]], "electronic_permittivity_tensor": [[6.12, 0, -0.15], [0, 5.9, 0], [-0.15, 0, 5.74]], "born_charges_e": [{"site": "La1", "mean": 4.27, "tensor": [[4.39, 0, -0.2], [0, 4.73, 0], [-0.37, 0, 3.69]]}, {"site": "La2", "mean": 3.41, "tensor": [[4.11, 0, -0.18], [0, 2.8, 0], [-0.25, 0, 3.32]]}, {"site": "La3", "mean": 4.08, "tensor": [[4.21, 0, 0.19], [0, 4.07, 0], [0.18, 0, 3.97]]}, {"site": "La4", "mean": 3.97, "tensor": [[3.87, 0, -0.39], [0, 4.67, 0], [-0.18, 0, 3.38]]}, {"site": "La5", "mean": 4.38, "tensor": [[3.88, 0, -0.05], [0, 4.11, 0], [0.13, 0, 5.16]]}, {"site": "O1", "mean": -3.08, "tensor": [[-2.59, 0, 0.03], [0, -3.35, 0], [-0.04, 0, -3.3]]}, {"site": "O2", "mean": -3.05, "tensor": [[-2.92, 0, -0.32], [0, -2.87, 0], [-0.34, 0, -3.37]]}, {"site": "N", "mean": -3.69, "tensor": [[-4.02, 0, 0.12], [0, -4.01, 0], [0.14, 0, -3.03]]}, {"site": "S1", "mean": -2.61, "tensor": [[-2.67, 0, 0.37], [0, -2.48, 0], [0.31, 0, -2.68]]}, {"site": "S2", "mean": -2.51, "tensor": [[-2.85, 0, 0.02], [0, -2.39, 0], [0.02, 0, -2.28]]}, {"site": "S3", "mean": -2.64, "tensor": [[-2.73, 0, 0.31], [0, -2.95, 0], [0.29, 0, -2.23]]}, {"site": "S4", "mean": -2.54, "tensor": [[-2.67, 0, 0.11], [0, -2.31, 0], [0.1, 0, -2.64]]}], "infrared_active_frequencies_cm-1": [43, 47, 69, 87, 92, 100, 104, 110, 117, 147, 162, 173, 176, 177, 182, 192, 196, 203, 212, 216, 228, 231, 240, 251, 269, 285, 314, 329, 380, 402, 443, 445, 514], "permittivity_that_each_adds": [0.4, 0.03, 0.62, 0.25, 0.07, 0.01, 0.45, 0.44, 0.18, 0.21, 2.47, 0.8, 0.23, 0.46, 0.05, 0.64, 0.23, 1.34, 0.77, 0.19, 0.53, 0.39, 0.37, 0.09, 0.43, 0.95, 0.04, 0.19, 0.18, 0.53, 0.15, 0.19, 0.05], "other_optical_frequencies_cm-1": [56, 59, 73, 78, 84, 87, 89, 99, 102, 109, 121, 139, 161, 166, 172, 173, 189, 190, 192, 198, 212, 213, 218, 227, 240, 241, 250, 251, 281, 313, 359, 367, 369, 382, 474, 507], "highest_polar_longitudinal_frequency_cm-1": 532}, "structure": {"cell": {"a": 15.785, "b": 4.097, "c": 16.789, "beta": 101.03}, "sites": [["La", "4i", 0.0165, 0, 0.1673], ["La", "4i", 0.0777, 0, 0.5933], ["La", "4i", 0.2666, 0, 0.2064], ["La", "4i", 0.3591, 0, 0.5859], ["La", "4i", 0.3756, 0, 0.9755], ["O", "4i", 0.138, 0, 0.0964], ["O", "4i", 0.4966, 0, 0.0857], ["N", "4i", 0.0728, 0, 0.4504], ["S", "4i", 0.1786, 0, 0.9005], ["S", "4i", 0.2869, 0, 0.4057], ["S", "4i", 0.3426, 0, 0.7567], ["S", "4i", 0.453, 0, 0.2835]], "relaxed_in": "r²SCAN", "starting_structure": "a calculated one from the Materials Project"}, "ground_state": {"method": "r²SCAN", "program": "dft", "energy_above_hull_meV_per_atom": 3, "magnetic_order": "none"}, "notes_on_the_results": {"notes": ["The k-mesh may be coarse for the vibrations. It wasn't refined further, since a small error in their forces would change the static permittivity by under 4%.", "Of the 14.0 that the ions add to the mean permittivity, 2.47 comes from the vibration at 162 cm⁻¹ (kinetic energy 72% S and 25% La) and 1.34 from that at 203 cm⁻¹ (51% S and 43% La). The lowest vibration that adds 0.1 or more is at 43 cm⁻¹ (87% La), and adds 0.40. The polar vibrations' mean frequency, weighted by what each adds and taken over inverse squares, is 134 cm⁻¹.", "The lowest optical vibration's kinetic energy is 87% La, and the highest one's 82% N.", "The structure's symmetry forbids piezoelectricity."]}, "run_times": {"this_property": ["r²SCAN DFPT Γ-point phonons, permittivity and Born charges with their ground state (24 atoms, 40 k-points, further k-points of its own for the field's response): 2.1 min on 16 vCPUs (AMD EPYC)."]}}